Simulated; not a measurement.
{"series": "added Br, on bare Mo(211)", "what_changes": "the coverage", "about": "These values are gathered from the members' own records, and the series may have further members that aren't given here. A pair of members is compared in the methods that have both. The methods disagree on it if two put it in opposite orders, each by more than any stated margin, and it's otherwise too close to tell if one is within that margin. Signs are counted likewise. A percentage is null where the mean size is within the margin. Agreement between methods doesn't show that they're right.", "quantities": [{"quantity": "the mean energy of 1/2 Br₂(g) → Br(surface), in eV", "methods_and_checks": ["r²SCAN+rVV10, on the lowest structures that a search on learned potentials and DFT's relaxations found. A mean or a change counts from the starting surface. RPBE and rev-vdW-DF2 are single points on the r²SCAN+rVV10 structures and lattice, and of those only rev-vdW-DF2 has dispersion. The cell keeps the untreated lattice, so a modified layer can be strained. Energies have no zero-point, thermal or spin–orbit terms, and none is a barrier. Against measurements, r²SCAN+rVV10 overbound atoms on metals by a mean 12% of their bonds (28% for halogens), where RPBE erred by 5%, and its shifts of levels were off by 38%. Both missed our marks."], "members": [{"member": "1.0 per nm², or 1/8 for each (1×1) cell of the unreconstructed face", "note": "The added atoms lie on the surface, and break none of its back bonds. Its own record lists a doubt.", "r²SCAN+rVV10": -3.26, "RPBE": -2.65, "rev-vdW-DF2": -3.0}, {"member": "2.1 per nm², or 1/4 for each (1×1) cell of the unreconstructed face", "note": "The added atoms lie on the surface, and break none of its back bonds. Its own record lists a doubt.", "r²SCAN+rVV10": -3.32, "RPBE": -2.7, "rev-vdW-DF2": -3.05}, {"member": "4.1 per nm², or 1/2 for each (1×1) cell of the unreconstructed face", "note": "The added atoms lie on the surface, and break none of its back bonds. Its own record lists a doubt.", "r²SCAN+rVV10": -3.34, "RPBE": -2.69, "rev-vdW-DF2": -3.06}, {"member": "6.2 per nm², or 3/4 for each (1×1) cell of the unreconstructed face", "note": "The added atoms lie on the surface, and break none of its back bonds. Its own record lists a doubt.", "r²SCAN+rVV10": -3.08, "RPBE": -2.33, "rev-vdW-DF2": -2.8}, {"member": "8.3 per nm², or 1 for each (1×1) cell of the unreconstructed face", "note": "The added atoms lie on the surface, and break none of its back bonds. Its own record lists a doubt.", "r²SCAN+rVV10": -2.92, "RPBE": -2.11, "rev-vdW-DF2": -2.65}, {"member": "12.4 per nm², or 3/2 for each (1×1) cell of the unreconstructed face", "note": "Back bonds broken in the cell: 5. Added atoms that lie beneath a neighbour: 1. Atoms other than H, N, O, S and halogens that lie over 1.2 Å from the starting places that they best match: 1 Mo (up to 7.5 Å; 1 lifted by over 1.5 Å, and at most 5.2). A lifted Mo is in a nearly free MoBr₄ molecule, as its one bond to the rest is 3.02 Å long, against 2.39 for its shortest. Its own record lists a doubt.", "r²SCAN+rVV10": -2.19, "RPBE": -1.54, "rev-vdW-DF2": -1.95}, {"member": "16.5 per nm², or 2 for each (1×1) cell of the unreconstructed face", "note": "Back bonds broken in the cell: 16. Added atoms that lie beneath a neighbour: 4. Atoms other than H, N, O, S and halogens that lie over 1.2 Å from the starting places that they best match: 4 Mo (up to 7.5 Å; 4 lifted by over 1.5 Å, and at most 6.8). New bonds among the surface's own atoms: 2 Mo–Mo. Its own record lists a doubt.", "r²SCAN+rVV10": -1.87, "RPBE": -1.31, "rev-vdW-DF2": -1.67}], "agreement": {"margin": 0.03, "all methods": {"on_each_member's_sign": {"agree": 7, "disagree": 0}, "on_each_pair's_order": {"agree": 20, "disagree": 0, "too_close_to_tell": 1}}, "RPBE against r²SCAN+rVV10": {"on_each_member's_sign": {"agree": 7, "disagree": 0}, "on_each_pair's_order": {"agree": 20, "disagree": 0, "too_close_to_tell": 1}, "mean_difference": 0.664, "mean_absolute_difference_as_percent_of_the_mean_size": 23.3, "mean_absolute_difference_in_changes_between_members_as_percent_of_their_mean_size": 15.1}, "rev-vdW-DF2 against r²SCAN+rVV10": {"on_each_member's_sign": {"agree": 7, "disagree": 0}, "on_each_pair's_order": {"agree": 20, "disagree": 0, "too_close_to_tell": 1}, "mean_difference": 0.257, "mean_absolute_difference_as_percent_of_the_mean_size": 9.0, "mean_absolute_difference_in_changes_between_members_as_percent_of_their_mean_size": 4.7}}}, {"quantity": "the change of the work function, in eV", "methods_and_checks": [{"for": ["1.0 per nm², or 1/8 for each (1×1) cell of the unreconstructed face", "2.1 per nm², or 1/4 for each (1×1) cell of the unreconstructed face", "4.1 per nm², or 1/2 for each (1×1) cell of the unreconstructed face", "6.2 per nm², or 3/4 for each (1×1) cell of the unreconstructed face", "8.3 per nm², or 1 for each (1×1) cell of the unreconstructed face"], "about": "r²SCAN+rVV10, on the lowest structures that a search on learned potentials and DFT's relaxations found. A mean or a change counts from the starting surface. RPBE and rev-vdW-DF2 are single points on the r²SCAN+rVV10 structures and lattice, and of those only rev-vdW-DF2 has dispersion. The cell keeps the untreated lattice, so a modified layer can be strained. Energies have no zero-point, thermal or spin–orbit terms, and none is a barrier. Against measurements, r²SCAN+rVV10 overbound atoms on metals by a mean 12% of their bonds (28% for halogens), where RPBE erred by 5%, and its shifts of levels were off by 38%. Both missed our marks."}, {"for": ["12.4 per nm², or 3/2 for each (1×1) cell of the unreconstructed face", "16.5 per nm², or 2 for each (1×1) cell of the unreconstructed face"], "about": "r²SCAN+rVV10, on the lowest structures that a search on learned potentials and DFT's relaxations found. A mean or a change counts from the starting surface. RPBE and rev-vdW-DF2 are single points on the r²SCAN+rVV10 structures and lattice, and of those only rev-vdW-DF2 has dispersion. The cell keeps the untreated lattice, so a modified layer can be strained. Energies have no zero-point, thermal or spin–orbit terms, and none is a barrier. Against measurements, r²SCAN+rVV10 overbound atoms on metals by a mean 12% of their bonds (28% for halogens), where RPBE erred by 5%, and its shifts of levels were off by 38%. Both missed our marks. A rebuilt layer's shift of levels depends on the structure that its search ended in, which all the methods share. In 76 such layers a second search moved it by a mean 22% (0.24 eV) in r²SCAN+rVV10, and by up to 2 eV, with a change of sign. It moved 78 plain overlayers' shifts by a mean 4%, and seven of those by 0.05 to 0.5 eV."}], "members": [{"member": "1.0 per nm², or 1/8 for each (1×1) cell of the unreconstructed face", "note": "Its own record lists a doubt.", "r²SCAN+rVV10": 0.16, "RPBE": 0.18, "rev-vdW-DF2": 0.14}, {"member": "2.1 per nm², or 1/4 for each (1×1) cell of the unreconstructed face", "note": "Its own record lists a doubt.", "r²SCAN+rVV10": 0.27, "RPBE": 0.31, "rev-vdW-DF2": 0.24}, {"member": "4.1 per nm², or 1/2 for each (1×1) cell of the unreconstructed face", "note": "Its own record lists a doubt.", "r²SCAN+rVV10": 0.51, "RPBE": 0.56, "rev-vdW-DF2": 0.44}, {"member": "6.2 per nm², or 3/4 for each (1×1) cell of the unreconstructed face", "note": "Its own record lists a doubt.", "r²SCAN+rVV10": 0.54, "RPBE": 0.58, "rev-vdW-DF2": 0.46}, {"member": "8.3 per nm², or 1 for each (1×1) cell of the unreconstructed face", "note": "Its own record lists a doubt.", "r²SCAN+rVV10": 0.55, "RPBE": 0.57, "rev-vdW-DF2": 0.46}, {"member": "12.4 per nm², or 3/2 for each (1×1) cell of the unreconstructed face", "note": "Its own record lists a doubt.", "r²SCAN+rVV10": 1.28, "RPBE": 1.28, "rev-vdW-DF2": 1.08}, {"member": "16.5 per nm², or 2 for each (1×1) cell of the unreconstructed face", "note": "Its own record lists a doubt.", "r²SCAN+rVV10": 0.86, "RPBE": 0.86, "rev-vdW-DF2": 0.72}], "agreement": {"margin": 0.03, "all methods": {"on_each_member's_sign": {"agree": 7, "disagree": 0}, "on_each_pair's_order": {"agree": 18, "disagree": 0, "too_close_to_tell": 3}}, "RPBE against r²SCAN+rVV10": {"on_each_member's_sign": {"agree": 7, "disagree": 0}, "on_each_pair's_order": {"agree": 18, "disagree": 0, "too_close_to_tell": 3}, "mean_difference": 0.0243, "mean_absolute_difference_as_percent_of_the_mean_size": 4.1, "mean_absolute_difference_in_changes_between_members_as_percent_of_their_mean_size": 5.5}, "rev-vdW-DF2 against r²SCAN+rVV10": {"on_each_member's_sign": {"agree": 7, "disagree": 0}, "on_each_pair's_order": {"agree": 18, "disagree": 0, "too_close_to_tell": 3}, "mean_difference": -0.09, "mean_absolute_difference_as_percent_of_the_mean_size": 15.1, "mean_absolute_difference_in_changes_between_members_as_percent_of_their_mean_size": 17.0}}}, {"quantity": "the energy to take off Mo(g), in eV", "methods_and_checks": ["r²SCAN+rVV10. Each value is one local removal from the lowest structure that a search found, with ligands from within 5 Å. What stays behind was only relaxed, so a value is an upper bound, and can jump by several eV between members with the atom that was within reach and how well its hole heals. All the methods share those structures, so their agreement doesn't make such a jump a trend in etching. None has been checked against a measurement. RPBE and rev-vdW-DF2 are single points on the r²SCAN+rVV10 structures and lattice, and of those only rev-vdW-DF2 has dispersion. The cell keeps the untreated lattice, so a modified layer can be strained. Energies have no zero-point, thermal or spin–orbit terms, and none is a barrier."], "members": [{"member": "1.0 per nm², or 1/8 for each (1×1) cell of the unreconstructed face", "note": "Bonds cut: 5 Mo–Mo and 1 Mo–Br. Its own record lists a doubt.", "r²SCAN+rVV10": 7.08, "RPBE": 6.67, "rev-vdW-DF2": 7.73}, {"member": "2.1 per nm², or 1/4 for each (1×1) cell of the unreconstructed face", "note": "Bonds cut: 5 Mo–Mo and 1 Mo–Br. With the rest in its lowest known form it would be 6.96 eV in r²SCAN+rVV10, by a run with a doubt. Its own record lists a doubt.", "r²SCAN+rVV10": 7.15, "RPBE": 6.73, "rev-vdW-DF2": 7.81}, {"member": "4.1 per nm², or 1/2 for each (1×1) cell of the unreconstructed face", "note": "Bonds cut: 5 Mo–Mo and 1 Mo–Br. Its own record lists a doubt.", "r²SCAN+rVV10": 7.14, "RPBE": 6.73, "rev-vdW-DF2": 7.82}, {"member": "6.2 per nm², or 3/4 for each (1×1) cell of the unreconstructed face", "note": "Bonds cut: 5 Mo–Mo and 1 Mo–Br. Its own record lists a doubt.", "r²SCAN+rVV10": 6.78, "RPBE": 6.31, "rev-vdW-DF2": 7.49}, {"member": "8.3 per nm², or 1 for each (1×1) cell of the unreconstructed face", "note": "Bonds cut: 5 Mo–Mo and 2 Mo–Br. Its own record lists a doubt.", "r²SCAN+rVV10": 6.92, "RPBE": 6.48, "rev-vdW-DF2": 7.62}, {"member": "16.5 per nm², or 2 for each (1×1) cell of the unreconstructed face", "note": "Bonds cut: 2 Mo–Mo and 4 Mo–Br. Its own record lists a doubt.", "r²SCAN+rVV10": 6.65, "RPBE": 6.57, "rev-vdW-DF2": 7.61}], "agreement": {"margin": 0.03, "all methods": {"on_each_member's_sign": {"agree": 6, "disagree": 0}, "on_each_pair's_order": {"agree": 12, "disagree": 2, "too_close_to_tell": 1}}, "RPBE against r²SCAN+rVV10": {"on_each_member's_sign": {"agree": 6, "disagree": 0}, "on_each_pair's_order": {"agree": 12, "disagree": 2, "too_close_to_tell": 1}, "mean_difference": -0.372, "mean_absolute_difference_as_percent_of_the_mean_size": 5.3, "mean_absolute_difference_in_changes_between_members_as_percent_of_their_mean_size": 54.8}, "rev-vdW-DF2 against r²SCAN+rVV10": {"on_each_member's_sign": {"agree": 6, "disagree": 0}, "on_each_pair's_order": {"agree": 12, "disagree": 1, "too_close_to_tell": 2}, "mean_difference": 0.727, "mean_absolute_difference_as_percent_of_the_mean_size": 10.5, "mean_absolute_difference_in_changes_between_members_as_percent_of_their_mean_size": 46.0}}}, {"quantity": "the energy to take off MoBr₄(g), in eV", "methods_and_checks": ["r²SCAN+rVV10. Each value is one local removal from the lowest structure that a search found, with ligands from within 5 Å. What stays behind was only relaxed, so a value is an upper bound, and can jump by several eV between members with the atom that was within reach and how well its hole heals. All the methods share those structures, so their agreement doesn't make such a jump a trend in etching. None has been checked against a measurement. RPBE and rev-vdW-DF2 are single points on the r²SCAN+rVV10 structures and lattice, and of those only rev-vdW-DF2 has dispersion. The cell keeps the untreated lattice, so a modified layer can be strained. Energies have no zero-point, thermal or spin–orbit terms, and none is a barrier."], "members": [{"member": "6.2 per nm², or 3/4 for each (1×1) cell of the unreconstructed face", "note": "Bonds cut: 5 Mo–Mo and 8 Mo–Br. It had 2 of its 4 ligands, and took 2 from other atoms. Its own record lists a doubt.", "r²SCAN+rVV10": 9.48, "RPBE": 6.43, "rev-vdW-DF2": 9.0}, {"member": "8.3 per nm², or 1 for each (1×1) cell of the unreconstructed face", "note": "Bonds cut: 5 Mo–Mo and 8 Mo–Br. It had 2 of its 4 ligands, and took 2 from other atoms. With the rest in its lowest known form it would be 7.85 eV in r²SCAN+rVV10, by a run with a doubt. Its own record lists a doubt.", "r²SCAN+rVV10": 8.56, "RPBE": 4.91, "rev-vdW-DF2": 8.14}, {"member": "12.4 per nm², or 3/2 for each (1×1) cell of the unreconstructed face", "note": "Bonds cut: 1 Mo–Br. It had 4 of its 4 ligands already. Its own record lists a doubt.", "r²SCAN+rVV10": 0.57, "RPBE": -0.53, "rev-vdW-DF2": 0.46}, {"member": "16.5 per nm², or 2 for each (1×1) cell of the unreconstructed face", "note": "Bonds cut: 6 Mo–Br and 2 Mo–Mo. It had 4 of its 4 ligands, but by the net change it left 1 of those behind, and took 1 from other atoms. Its own record lists a doubt.", "r²SCAN+rVV10": 3.89, "RPBE": 3.06, "rev-vdW-DF2": 4.06}], "agreement": {"margin": 0.03, "all methods": {"on_each_member's_sign": {"agree": 3, "disagree": 1}, "on_each_pair's_order": {"agree": 6, "disagree": 0}}, "RPBE against r²SCAN+rVV10": {"on_each_member's_sign": {"agree": 3, "disagree": 1}, "on_each_pair's_order": {"agree": 6, "disagree": 0}, "mean_difference": -2.16, "mean_absolute_difference_as_percent_of_the_mean_size": 38.4, "mean_absolute_difference_in_changes_between_members_as_percent_of_their_mean_size": 33.2}, "rev-vdW-DF2 against r²SCAN+rVV10": {"on_each_member's_sign": {"agree": 4, "disagree": 0}, "on_each_pair's_order": {"agree": 6, "disagree": 0}, "mean_difference": -0.21, "mean_absolute_difference_as_percent_of_the_mean_size": 5.2, "mean_absolute_difference_in_changes_between_members_as_percent_of_their_mean_size": 7.2}}}, {"quantity": "the energy to take off MoBr₅(g), in eV", "methods_and_checks": ["r²SCAN+rVV10. Each value is one local removal from the lowest structure that a search found, with ligands from within 5 Å. What stays behind was only relaxed, so a value is an upper bound, and can jump by several eV between members with the atom that was within reach and how well its hole heals. All the methods share those structures, so their agreement doesn't make such a jump a trend in etching. None has been checked against a measurement. RPBE and rev-vdW-DF2 are single points on the r²SCAN+rVV10 structures and lattice, and of those only rev-vdW-DF2 has dispersion. The cell keeps the untreated lattice, so a modified layer can be strained. Energies have no zero-point, thermal or spin–orbit terms, and none is a barrier."], "members": [{"member": "8.3 per nm², or 1 for each (1×1) cell of the unreconstructed face", "note": "Bonds cut: 11 Mo–Br and 5 Mo–Mo. It had 2 of its 5 ligands, and took 3 from other atoms. Its own record lists a doubt.", "r²SCAN+rVV10": 11.06, "RPBE": 6.89, "rev-vdW-DF2": 10.17}, {"member": "12.4 per nm², or 3/2 for each (1×1) cell of the unreconstructed face", "note": "Bonds cut: 2 Mo–Br. It had 5 of its 5 ligands already. With the rest in its lowest known form it would be 2.26 eV in r²SCAN+rVV10, by a run with a doubt. Its own record lists a doubt.", "r²SCAN+rVV10": 2.6, "RPBE": 0.53, "rev-vdW-DF2": 2.03}, {"member": "16.5 per nm², or 2 for each (1×1) cell of the unreconstructed face", "note": "Bonds cut: 2 Mo–Mo and 9 Mo–Br. It had 4 of its 5 ligands, but by the net change it left 1 of those behind, and took 2 from other atoms. With the rest in its lowest known form it would be 4.74 eV in r²SCAN+rVV10, by a run with a doubt. Its own record lists a doubt.", "r²SCAN+rVV10": 5.13, "RPBE": 3.87, "rev-vdW-DF2": 4.77}], "agreement": {"margin": 0.03, "all methods": {"on_each_member's_sign": {"agree": 3, "disagree": 0}, "on_each_pair's_order": {"agree": 3, "disagree": 0}}, "RPBE against r²SCAN+rVV10": {"on_each_member's_sign": {"agree": 3, "disagree": 0}, "on_each_pair's_order": {"agree": 3, "disagree": 0}, "mean_difference": -2.5, "mean_absolute_difference_as_percent_of_the_mean_size": 39.9, "mean_absolute_difference_in_changes_between_members_as_percent_of_their_mean_size": 34.4}, "rev-vdW-DF2 against r²SCAN+rVV10": {"on_each_member's_sign": {"agree": 3, "disagree": 0}, "on_each_pair's_order": {"agree": 3, "disagree": 0}, "mean_difference": -0.607, "mean_absolute_difference_as_percent_of_the_mean_size": 9.7, "mean_absolute_difference_in_changes_between_members_as_percent_of_their_mean_size": 6.3}}}]}